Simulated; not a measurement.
{"fragment": "CHCHCHCHCH", "formula": "C5H5", "face": "Ir(111)", "about": "Part of a network of reactions for the thermal atomic layer deposition of Ir on itself. The slab was cut from the crystal at rev-vdW-DF2's lattice (a = 3.859 Å), and is 11.1 Å thick, with its lowest 67% of atoms held. In rev-vdW-DF2's tests of this slab with Cl, CO and an adatom, a finer k-mesh than the energies' moved an energy of adsorption by up to 0.02 eV (1.0%), a wider cell (where the site was the same) by 0.05 eV (2.3%), and more held layers by 0.06 eV (2.9%), where the percentages are of those energies' mean size.", "method": "Plane-wave PAW DFT. rev-vdW-DF2 made the structures and vibrations, from starts that learned potentials proposed, and r²SCAN+rVV10, optB88-vdW and RPBE are single points on those structures. optB88-vdW is close kin to rev-vdW-DF2, so their agreement shows little, and RPBE has no dispersion, so it binds large fragments too weakly. A star marks what is adsorbed. Each fragment is alone in its cell on a clean face, where a film that grows is crowded and rough. Energies are electronic, with no zero-point energy unless they say so. The slab is Ir96, with its lowest 64 atoms held, in a cell of 1.03 nm² by 27.5 Å, with a dipole correction. Its k-mesh is 2×2 shifted for structures and 3×3 shifted for energies, which are extrapolated from a Gaussian smearing of 0.2 eV. Each energy had a search for lower electronic states. rev-vdW-DF2's also tested for a magnet, and the other methods have spin only where it found one. Free molecules and solids were relaxed in rev-vdW-DF2 too, in cells and meshes of their own, and each method has one cutoff for them and the slab. Atoms count as bonded within 1.22 times the sum of their covalent radii plus 0.1 Å, and hollows of different stacking aren't told apart. Wavenumbers are with the slab held still, so by the reduced mass the stretch of a bond to one of its atoms is too low, by up to about half where that atom is much the lighter.", "search": "The learned potential PET-MAD relaxed 112 starts, which were made by docking it at random sites. It then tried 96 changes to the lowest. Another learned potential relaxed 144 more starts. DFT relaxed 5 of the proposed structures.", "known_errors": ["Against 9 binding energies of H, O and small molecules on Ru, Rh and Ir, derived from measurements, the mean absolute error was 0.33 eV (29% of the mean size) in rev-vdW-DF2, 0.49 (43%) in r²SCAN+rVV10, 0.33 (29%) in optB88-vdW and 0.29 (25%) in RPBE. In rev-vdW-DF2, all of them were too strong. RPBE's error is mostly that of NH₃ and two alkanes, which it binds too weakly or not at all. In rev-vdW-DF2, 7 differences between them of over 0.2 eV (0.61 on average) were 25% off, and 100% had the right sign. So rev-vdW-DF2 missed our pass mark (0.2 eV and 25%, with differences under 50% off and 85% right in sign). Trends between faces are barely tested. No measured case had a halogen, a precursor or a large ligand, or was on Mo or a compound.", "A random 75 early fragments were searched again, about three times as hard and from another seed. In rev-vdW-DF2 that found a state over 0.1 eV lower (3% of a mean formation energy) in 6 of them, by at most 0.8 eV. The larger ones among them had had about 50 to 65 starts on PET-MAD, where later ones have 112."], "first_starts_that_became_something_else_on_PET-MAD": {"(Cp)*": 10, "CHCHCHCHC* + H*": 1}, "formation_energy_eV": {"reaction": "5 CH4(g) → CHCHCHCHCH* + 7.5 H2(g)", "rev-vdW-DF2": 3.77, "r²SCAN+rVV10": 4.14, "optB88-vdW": 3.95, "RPBE": 5.81, "range": "2.04 eV, 46% of their mean size (0.37 eV without RPBE)", "signs": "agree"}, "in_rev-vdW-DF2": {"bonded": "C to 2 Ir (×2); C to 1 Ir (×3)", "bonds_to_the_slab_Å": {"C1–Ir(s)": [2.08, 2.09], "C3–Ir(s)": [2.14], "C5–Ir(s)": [2.46], "C7–Ir(s)": [2.17], "C9–Ir(s)": [2.06, 2.1]}, "own_bonds_Å": {"C1–C3": 1.49, "C3–C5": 1.46, "C5–C7": 1.43, "C7–C9": 1.48}, "bader_charge_e": -0.36, "bader_charges_e": {"C1": -0.22, "C3": -0.08, "C5": -0.06, "C7": -0.07, "C9": -0.21}, "work_function_eV": {"clean": 5.75, "with_it": 4.75}, "d_band_centre_of_the_bonded_atoms_when_clean_eV": -2.13, "largest_move_of_a_slab_atom_Å": 0.22, "wavenumbers_cm-1": "141 221 292 308 435 448 516 523 586 602 730 758 782 832 847 875 938 960 1052 1098 1123 1157 1292 1328 1372 2955 2967 2990 3013 3065", "poses_and_their_eV_above_it_on_the_structures_mesh": [["C to 2 Ir (×2); C to 1 Ir (×3)", 0.0], ["C to 2 Ir; C to 1 Ir (×3); C to 3 Ir", 0.08], ["C to 2 Ir (×2); C to 1 Ir (×3)", 0.12], ["C to 3 Ir; C to 1 Ir (×3); C to 2 Ir", 0.14], ["C to 2 Ir (×2); C to 1 Ir (×3)", 0.23]], "structure_Å": "C1 0.00 0.00 1.69; H2 -0.10 -0.73 2.50; C3 0.17 1.43 2.04; H4 -0.60 1.89 2.67; C5 1.50 2.00 2.23; H6 1.54 2.99 2.69; C7 2.75 1.29 2.11; H8 3.58 1.70 2.70; C9 2.82 -0.12 1.70; H10 2.90 -0.89 2.48; Ir(s) -1.33 -0.30 0.12; Ir(s) 1.39 -0.40 0.19; Ir(s) -0.03 2.14 0.03; Ir(s) 2.74 2.13 0.11; Ir(s) 4.10 -0.32 0.09"}, "run_times": ["a search for a fragment's poses with the learned potential PET-MAD (106 atoms): 635 s on 16 vCPUs (AMD EPYC).", "relaxations with a learned potential, and not DFT (106 atoms): 23 s on one shared H100.", "rev-vdW-DF2 relaxation of a slab, 6 runs (96 to 106 atoms): 58 to 228 s each on 16 vCPUs (AMD EPYC).", "rev-vdW-DF2 single point on a slab, with a search for lower electronic states, 4 runs (96 to 106 atoms): 30 to 698 s each on 16 vCPUs (AMD EPYC).", "r²SCAN+rVV10 single point on a slab, with a search for lower electronic states, 2 runs (96 to 106 atoms): 206 to 240 s each on 16 vCPUs (AMD EPYC).", "optB88-vdW single point on a slab, with a search for lower electronic states, 2 runs (96 to 106 atoms): 52 to 113 s each on 16 vCPUs (AMD EPYC).", "RPBE single point on a slab, with a search for lower electronic states, 2 runs (96 to 106 atoms): 39 to 79 s each on 16 vCPUs (AMD EPYC).", "rev-vdW-DF2 force constants of an adsorbate by finite differences in the DFT code, 2 runs (106 atoms): 757 to 1,001 s each on 16 vCPUs (AMD EPYC)."]}